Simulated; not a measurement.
{"formula": "URh2Si2", "space_group": "I4/mmm", "property": "orbital make-up of the electronic states", "method": {"name": "r²SCAN, with Löwdin's projections of the states", "program": "our DFT code", "known_error": "In our tests on 61 crystals, our DFT code and VASP agreed within 0.05 eV on a centre and 1 point on a share nine times in ten, but another choice of orbitals often changes a share by 10 to 60% of itself, and typically moves a centre by 0.1 eV, or by 0.3 for an early metal's d and 0.7 for a metal's p."}, "notes": ["Our DFT code projects the states on free atoms' orbitals, made orthogonal by Löwdin's method, and our own script averages over energy, so counts and shares are approximate.", "A shell's centre is the mean energy of the middle 80% of its filled states, over all its element's atoms, and its marks are the means around their 10% and 90% points. Its count includes its share of the bonds, so a formally empty shell has one too.", "Energies are from the Fermi level, and states are counted down to −12 eV, or −17 for U 6d and Si 3p. A shell may have gaps between its marks, so its centre is a mean and needn't be a level. Weight in a distant band can pull a mark far out, and the centre too.", "In reality the 5f states of U are much changed by spin–orbit coupling and by correlation, which are left out, so their figures are only a rough guide.", "Densities of states are of both spins, and are converged to about 5%, except beside narrow peaks and in dips. Those at the Fermi level are averaged over about 0.1 eV, so beside a steep edge they take in its tail.", "The rest of the states lies in shells that aren't named, such as most elements' outer s, or in no orbital, as between the atoms. Most metals' empty p shells aren't projected on, so their neighbours' counts and shares take in part of that weight.", "The d shell of U is wide enough to take in part of the neighbours' states, so its weight in the filled states and at the Fermi level can be too high.", "The remaining notes are on the crystal's structure and ground state.", "A partly filled 5f shell has several states in r²SCAN, and a calculation can end in one that is up to 0.1 eV per atom above the lowest, with another gap and another ranking of the magnetic orders. In our tests, r²SCAN's volumes for metals with moments on uranium ran from 4% too small to 7% too large.", "DFT can miss strong correlation in the 5f bands of uranium, so the real states at the Fermi level may be quite different.", "r²SCAN can give a metal moments that are too large, or that the real one lacks, and can choose the wrong order."], "caution": "The crystal's structure or ground state is in some doubt; see the notes after the results.", "values": {"filled_shells": {"U 6d": {"electrons_per_atom": 2.8, "centre_eV": -3.35, "lower_mark_eV": -8.6, "upper_mark_eV": -0.6}, "U 5f": {"electrons_per_atom": 2.9, "centre_eV": -0.85, "lower_mark_eV": -2.9, "upper_mark_eV": -0.3}, "Rh 4d": {"electrons_per_atom": 8.3, "centre_eV": -3.57, "lower_mark_eV": -5.8, "upper_mark_eV": -1.7}, "Si 3p": {"electrons_per_atom": 2.6, "centre_eV": -4.06, "lower_mark_eV": -6.7, "upper_mark_eV": -1.2}}, "states_at_the_fermi_level_per_eV_per_atom": 0.57, "mean_states_per_eV_per_atom_in_ranges_from_the_fermi_level": {"−1.5 to 0 eV": 0.73, "−0.3 to 0 eV": 0.35, "0 to 0.3 eV": 0.69, "0 to 1.5 eV": 1.1}, "shares_at_the_fermi_level_percent": {"Rh 4d": 36, "U 5f": 31, "U 6d": 17, "Si 3p": 13, "the rest": 4}, "states_at_the_fermi_level_per_eV_per_atom_of_its_element": {"U 6d": 0.47, "U 5f": 0.87, "Rh 4d": 0.51, "Si 3p": 0.18}}, "structure": {"cell": {"a": 4.057, "c": 9.979}, "sites": [["U", "2a", 0, 0, 0], ["Rh", "4d", 0, 0.5, 0.25], ["Si", "4e", 0, 0, 0.3796]], "relaxed_in": "r²SCAN", "starting_structure": "a measured one from the Crystallography Open Database"}, "ground_state": {"method": "r²SCAN", "program": "our DFT code", "energy_above_hull_meV_per_atom": 0, "magnetic_order": "antiferromagnetic"}, "notes_on_the_results": {"notes": ["Within 1.5 eV of the Fermi level the density of states, per eV and atom and averaged over about 0.1 eV, is highest (1.62) at +1.20 eV. Within 1.5 eV of the Fermi level it is lowest (0.29) at −0.20 eV.", "The remaining notes are on the crystal's structure and ground state.", "Learned potentials relaxed some other structures of this formula and put them higher, and DFT didn't calculate them, so one may still be lower.", "The ground state's moments on uranium are the spins alone, without the orbital moments that spin–orbit coupling brings. The real moments on uranium, and their order, may be quite different, and in many such metals they vanish."]}, "run_times": {"this_property": ["Our DFT code, r²SCAN single point with density of states (10 atoms, 324 k-points, 1,792-point k-mesh for the density of states, spin-polarised): 26 s on 16 vCPUs (AMD EPYC)."]}}